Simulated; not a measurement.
{"formula": "Mg2MnSc3S8", "space_group": "C2/m", "property": "electronic permittivity and Born charges", "method": {"name": "HSE06 perturbation theory, with the ions held, on the structure from r²SCAN, in its magnetic order", "program": "dft", "known_error": "In our tests of HSE06 on 15 magnetic insulators, beside four in which it gave no value or didn't finish, the electronic permittivity was typically 6% from the measured one, and no crystal's mean error was much over 10%, except in two compounds of Eu, whose values were 20 and 51% too high."}, "notes": ["The indices and the reflectance, at normal incidence, hold well below the gap and above the vibrations, and the polarisability is by Clausius and Mossotti's relation. A single permittivity is a mean over directions, and the single index and the reflectance follow from the mean electronic permittivity. The principal indices are listed lowest first, and the birefringence is their spread.", "Tensors have x along a and y in the plane of a and b, and a Born tensor is that of the atom at its site's listed position, with a row for each direction of the field. An element's sites are numbered in the structure's order.", "The structure's stability wasn't tested in HSE06.", "The remaining notes are on the crystal's structure and ground state.", "r²SCAN can choose the wrong magnetic order, or give one to a crystal that really has none."], "caution": "Some of these results are doubtful; see the notes after them.", "structure": {"cell": {"a": 13.059, "b": 7.425, "c": 7.379, "beta": 124.17}, "sites": [["Mg", "4i", 0.3777, 0, 0.6321], ["Mn", "2a", 0, 0, 0], ["Sc", "2c", 0, 0, 0.5], ["Sc", "4e", 0.25, 0.25, 0], ["S", "4i", 0.2372, 0, 0.748], ["S", "4i", 0.2495, 0, 0.2358], ["S", "8j", 0.009, 0.2274, 0.7747]], "relaxed_in": "r²SCAN", "starting_structure": "a calculated one from the Materials Project"}, "values": {"electronic_permittivity": 6.47, "refractive_index": 2.54, "principal_refractive_indices": [2.432, 2.545, 2.646], "birefringence": 0.214, "reflectance_below_the_gap": 0.19, "electronic_polarisability_Å3_per_formula_unit": 45.6, "electronic_permittivity_tensor": [[6.78, 0, -0.44], [0, 6.48, 0], [-0.44, 0, 6.14]], "born_charges_e": [{"site": "Mg", "mean": 2.4, "tensor": [[2.07, 0, -0.25], [0, 2.67, 0], [0.21, 0, 2.47]]}, {"site": "Mn", "mean": 2.3, "tensor": [[3.19, 0, -0.33], [0, 1.75, 0], [-0.45, 0, 1.97]]}, {"site": "Sc1", "mean": 3.45, "tensor": [[3.21, 0, -0.62], [0, 1.59, 0], [-0.15, 0, 5.54]]}, {"site": "Sc2", "mean": 3.5, "tensor": [[3.34, 0.61, 0.8], [1.39, 4.45, 0.67], [-0.19, 0.42, 2.71]]}, {"site": "S1", "mean": -2.32, "tensor": [[-2.37, 0, -0.11], [0, -2.28, 0], [-0.04, 0, -2.32]]}, {"site": "S2", "mean": -2.47, "tensor": [[-2.22, 0, -0.04], [0, -2.71, 0], [0.21, 0, -2.47]]}, {"site": "S3", "mean": -1.99, "tensor": [[-2.02, -0.13, 0.04], [-0.17, -1.9, 0.25], [0.05, 0.18, -2.07]]}]}, "ground_state": {"method": "r²SCAN", "program": "dft", "energy_above_hull_meV_per_atom": 33, "magnetic_order": "ferromagnetic"}, "notes_on_the_results": {"notes": ["Where the gap without exact exchange is narrow or closed, as it is here, HSE06's electronic permittivity can be far off.", "The remaining notes are on the crystal's structure and ground state.", "The crystal's relaxation began in space group R-3m with 14 atoms in the primitive cell, and didn't keep that symmetry.", "Calculated moments can open a gap as narrow as this crystal's in one that is really a metal, as r²SCAN's do in TaSe₂, though a real gap may also be wider."]}, "run_times": {"this_property": ["HSE06 single point (14 atoms, 3×3×3 k-mesh, spin-polarised): 33 s on 16 vCPUs (Intel Xeon).", "HSE06 DFPT permittivity and Born charges with their ground state (14 atoms, 3×3×3 k-mesh, further k-points of its own for the field's response, spin-polarised): 30 min on 32 vCPUs (Intel Xeon).", "Together these used 16 vCPU-hours."]}}